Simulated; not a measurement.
{"formula": "KCdPuCl6", "space_group": "P-31c", "property": "effective masses", "method": {"name": "r²SCAN+rVV10 without spin–orbit coupling or phonons, as the bare bands' conductivity masses, averaged over each edge's carriers at 300 K", "program": "The DFT code and BoltzTraP2 26.3.1"}, "notes": ["A carrier's mass is the harmonic mean over directions.", "The distance to the next band is the least at one k-point, among the states within 0.1 eV of the edge.", "The masses are averaged over magnetic domains.", "A density-of-states mass is that of one band with both spins which would hold as many carriers.", "The moments are held in their order, which a real crystal may have lost at 300 K. Another order, even of nearly the same energy, can halve or double a heavy mass.", "Values are capped at 50 mₑ. A heavier mass is only rough, and the interpolation's noise can make it far too light.", "In reality an actinide's 5f bands are much changed by spin–orbit coupling and by correlation, which are left out, so the figures for any edge that is made of them are only a rough guide.", "The remaining notes are on the crystal's structure and ground state.", "A partly filled 5f shell has several states in r²SCAN, and a calculation can end in one that is up to 0.1 eV per atom above the lowest, with another gap and another ranking of the magnetic orders.", "r²SCAN puts the filled 5f levels of plutonium too high and the empty ones too low, so the real gap may be much wider than r²SCAN's, as it was by 1.5 to 2 eV in our tests of three dioxides.", "With spin–orbit coupling a gap in r²SCAN+rVV10 is usually too narrow, so it needn't be nearer the real one than the gap without.", "r²SCAN+rVV10 can choose the wrong magnetic order, or give one to a crystal that really has none."], "caution": "Some of these results are doubtful; see the notes after them.", "values": {"electron_mass_mₑ": "over 50", "electron_masses_by_direction_mₑ": {"in the ab plane": "over 50", "along c": "over 50"}, "electron_density_of_states_mass_mₑ": 18, "effective_density_of_conduction_states_at_300_K_per_cm3": 1.9e+21, "conduction_bottom_at": "M", "distance_to_the_next_conduction_band_of_its_spin_eV": 0.0, "distance_to_the_conduction_bottom_of_the_other_spin_eV": 1.49, "hole_mass_mₑ": "over 50", "hole_masses_by_direction_mₑ": {"in the ab plane": "over 50", "along c": "over 50"}, "hole_density_of_states_mass_mₑ": 25, "effective_density_of_valence_states_at_300_K_per_cm3": 3.1e+21, "valence_top_at": "L", "distance_to_the_next_valence_band_of_its_spin_eV": 0.0, "distance_to_the_valence_top_of_the_other_spin_eV": 2.44}, "structure": {"cell": {"a": 6.969, "c": 12.971}, "sites": [["K", "2b", 0, 0, 0], ["Cd", "2c", "1/3", "2/3", 0.25], ["Pu", "2d", "2/3", "1/3", 0.25], ["Cl", "12i", 0.0106, 0.3717, 0.1337]], "relaxed_in": "r²SCAN+rVV10", "starting_structure": "a calculated one from the Alexandria database"}, "ground_state": {"method": "r²SCAN+rVV10", "program": "dft", "energy_above_hull_meV_per_atom": 53, "magnetic_order": "ferromagnetic", "kind_of_order_is_decided_in_this_method": false}, "notes_on_the_results": {"notes": ["Electrons, whose edge lies at M: 100 mₑ in the ab plane and 1000 along c, with a harmonic mean of 140. Their density-of-states mass, that of one band with both spins which would hold as many carriers as all their valleys do, is 18.0 mₑ. At the edge's own wavevector, the next band of its spin lies 0.01 eV higher. Among the states within 0.1 eV of the edge, that vertical distance falls to zero. The other spin's edge lies about 1.49 eV higher.", "The valence band comes within 0.02 eV of its top at M too.", "Holes, whose edge lies at L: 2100 mₑ in the ab plane and 3400 along c, with a harmonic mean of 2400. Their band comes within 0.02 eV of that edge at M, where the gap counts as direct. Their density-of-states mass, that of one band with both spins which would hold as many carriers as all their valleys do, is 24.6 mₑ. Two bands of one spin meet at the edge, to within 5 meV. The other spin's edge lies about 2.44 eV lower.", "HSE06 puts the valence top at Γ, so the holes' masses may differ from these.", "The gap of these bands, 1.13 eV, is well under HSE06's, 3.68, so their edges may be other states than the real ones, or have other shapes.", "The interpolation failed our checks on a uniform k-mesh of 108 points, so these masses are from one of 288, with any finer points near the band edges.", "The remaining notes are on the crystal's structure and ground state.", "The ground state's moments on plutonium are the spins alone, without the orbital moments that spin–orbit coupling brings. The real moments on plutonium, and their order, may be quite different, or they may vanish.", "The magnetic order is undecided, since the lowest states are too close to rank with confidence.", "A distortion to a lower symmetry strains the crystal by up to 0.3% and shifts atoms by up to 0.02 Å, which is averaged out in the structure that is given."], "on_the_method": {"known_error": "We have no test on magnets or on bands as narrow as its electrons' and holes', whose masses depend strongly on the functional, and whose real carriers often hop as small polarons."}}, "run_times": {"this_property": ["r²SCAN+rVV10 single point with band energies, 8 runs (18 atoms, 75 k-points, spin-polarised): from 1.9 min (bands at 34 k-points) to 4.3 min (bands at 320 k-points) on 16 vCPUs, summing to 23 min.", "BoltzTraP2, band interpolation and Boltzmann transport, 2 runs (18 atoms, 10 bands): 4 s (89 irreducible k-points) and 5 s (34 irreducible k-points) on 4 vCPUs (AMD EPYC).", "Together these used 6.0 vCPU-hours."]}}